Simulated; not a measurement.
{"material": "amorphous Si₄₄Te₅₆", "nominal_atomic_percent": {"Si": 44.0, "Te": 56.0}, "how_its_cells_were_made": "A learned potential (a NEP) cooled 6 melts of about 100 atoms (starting temperature 1200 K) at 0.7 K/ps, under 0.3 GPa, and another, PET-MAD, annealed them. VASP, in r²SCAN+rVV10 without spin, then relaxed each glass's atoms and volume at 0 K. The melts were cooled under a load, which was chosen to bring six trial glasses near their measured densities. So fast a quench leaves more disorder than a real glass has, and the composition may really crystallise or unmix.", "cell": "Number 2 of 6. One cell's values scatter about the glass's.", "atoms_in_the_cell": {"Si": 44, "Te": 56}, "structure": {"method": "A learned potential's quench, last relaxed in r²SCAN+rVV10 by our DFT code.", "cubic_cell_side_angstrom": 14.921, "positions_angstrom": {"Si": [[13.23, 4.13, 14.77], [4.57, 11.75, 9.99], [1.49, 7.44, 5.16], [8.9, 10.25, 4.41], [7.71, 2.87, 9.39], [8.98, 5.64, 12.23], [1.14, 5.19, 9.67], [0.69, 10.95, 9.48], [13.23, 5.93, 6.96], [7.81, 8.38, 13.17], [7.22, 8.8, 2.15], [9.85, 2.47, 10.37], [12.89, 8.21, 7.82], [6.67, 1.59, 3.66], [2.68, 10.55, 10.81], [6.25, 8.43, 0.01], [11.69, 10.61, 10.34], [9.86, 1.92, 12.67], [4.82, 10.24, 14.31], [14.69, 5.85, 5.11], [4.81, 6.64, 4.48], [10.12, 11.41, 11.94], [4.93, 4.49, 5.34], [3.61, 14.51, 3.74], [2.02, 3.09, 14.21], [13.84, 11.15, 10.98], [11.52, 2.0, 6.77], [11.65, 9.94, 6.72], [9.68, 1.0, 5.64], [2.84, 6.8, 6.94], [7.6, 2.03, 5.79], [2.72, 13.24, 6.71], [13.51, 11.69, 13.85], [0.17, 9.0, 8.19], [1.7, 7.33, 8.9], [6.58, 6.73, 2.99], [1.64, 10.59, 0.3], [10.09, 12.24, 4.54], [10.25, 0.79, 3.36], [7.96, 10.51, 12.24], [2.8, 10.97, 13.14], [7.19, 4.32, 5.93], [3.01, 4.5, 6.69], [0.87, 4.77, 11.97]], "Te": [[3.81, 11.03, 1.57], [6.77, 10.41, 10.0], [13.72, 5.84, 12.98], [13.83, 13.43, 12.03], [12.39, 11.13, 4.61], [13.49, 6.69, 3.02], [0.32, 3.33, 1.14], [2.25, 0.14, 1.7], [11.94, 1.96, 14.14], [7.97, 3.55, 13.42], [0.68, 8.4, 0.72], [3.17, 13.46, 13.31], [2.92, 5.29, 13.37], [8.5, 5.73, 4.25], [6.45, 10.49, 3.86], [5.75, 6.0, 0.67], [7.73, 5.13, 8.25], [9.82, 13.44, 2.36], [11.74, 4.94, 1.74], [12.7, 1.46, 3.24], [14.76, 12.3, 1.03], [8.62, 2.28, 2.11], [11.57, 1.11, 9.14], [4.49, 14.05, 10.92], [8.66, 14.75, 13.38], [0.85, 2.23, 12.13], [4.72, 11.92, 7.47], [6.99, 6.85, 11.34], [13.89, 4.32, 8.79], [9.74, 9.05, 2.34], [4.66, 3.1, 3.27], [9.29, 9.04, 6.59], [13.29, 0.5, 5.75], [5.05, 7.95, 6.64], [11.45, 8.13, 9.91], [14.4, 9.52, 12.85], [9.34, 13.64, 10.97], [6.13, 2.99, 11.4], [10.82, 4.75, 10.76], [11.03, 11.4, 14.29], [6.81, 11.83, 14.06], [3.92, 1.66, 0.06], [3.26, 8.1, 10.72], [0.71, 13.16, 8.22], [6.03, 14.16, 3.08], [1.09, 3.68, 5.17], [0.7, 9.74, 5.82], [10.0, 7.27, 13.82], [3.27, 0.71, 6.0], [2.83, 7.28, 3.04], [3.01, 3.54, 9.03], [6.54, 1.16, 7.95], [9.07, 13.61, 6.42], [11.74, 11.95, 8.24], [2.37, 12.38, 4.34], [11.28, 4.47, 6.1]]}}, "density": {"method": "The volume that VASP's r²SCAN+rVV10 gave after the learned potential's quench.", "known_error": "It was about 4% under the measured density in 32 chalcogenide glasses and films.", "g_per_cm3": 4.19}, "thermal_conductivity": {"method": "Calculated by the harmonic theory of Allen and Feldman, in r²SCAN+rVV10 without spin, by our plane-wave PAW DFT code. That relaxed the cell's atoms again at its volume, to 0.003 eV/Å, and found its force constants by perturbation theory, at 300 eV and Γ. They were interpolated to 4×4×4 wavevectors, with the long-ranged forces of the Born charges. A mode's diffusivity sums its couplings to the others by the heat flux, and we gave that sum's delta function a Gaussian's standard deviation of 0.41 meV, which is four spacings of the lower half of the modes. The modes have Bose–Einstein statistics, and the structure is frozen at every temperature. Anharmonicity, the long free paths of sound waves, any electrons' heat and a film's interfaces are left out.", "known_error": "It usually reads low, and it failed its check on changes. For about 35 chalcogenide glasses and films at room temperature, it gave a median of about 0.75 of the measured value, and 0.6 to 1.15 for eight in ten. Most bulk selenides read about 0.7, as did Ge₂Sb₂Te₅, the best-measured film, while one laboratory's films and two Te-rich glasses mostly read high. It followed the changes among bulk Ge–Ga–Se glasses, but among like tellurides it did worse than assuming none. Other temperatures are unchecked, and many such glasses soften or crystallise below 600 K.", "at_300_k_w_per_m_k": 0.128, "along_x_y_and_z_at_300_k_w_per_m_k": [0.126, 0.117, 0.14], "by_temperature_w_per_m_k": {"100 K": 0.112, "150 K": 0.12, "200 K": 0.124, "250 K": 0.126, "300 K": 0.128, "400 K": 0.129, "500 K": 0.13, "600 K": 0.131}}, "dielectric_response": {"method": "Perturbation theory in r²SCAN+rVV10 by our DFT code, on one shifted k-point, with the ions' part from the harmonic modes at Γ. One soft mode can dominate that part in a cell.", "known_error": "These weren't checked against measurements, and defect levels in a quenched cell's gap can inflate them. In 99 chalcogenide cells the electronic constant was a median 6% above that of a method in VASP, and the static one 9%. In this cell, the program warned that the k-points may be too few for this response.", "electronic_dielectric_constant": 9.0, "static_dielectric_constant": 10.7, "mean_born_charges_e": {"Si": 1.17, "Te": -0.92}}, "run_times": ["r²SCAN+rVV10 relaxation, perturbation theory with a field and Allen–Feldman sums in our DFT code (100 atoms): 919 s on 16 vCPUs (AMD EPYC)."]}